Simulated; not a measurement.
{"formula": "TiO2", "space_group": "Pbcn", "property": "doping limits", "method": {"name": "r²SCAN supercells of the charged native defects, at one k-point, corrected for their size, and set against HSE06's band edges", "program": "VASP 6.6.1, with our DFT code for the band edges and the permittivity, and pydefect 0.10.1 for the correction", "known_error": "Where two crystals' limits differed by 0.75 eV or more, the one with the lower value had reached the higher measured carrier density in 26 of 26 p-type pairs, mostly against three oxides, and 36 of 47 n-type ones, and in wide gaps the limits can be too hopeful by 0.7 eV or more."}, "notes": ["The limits are from vacancies of Ti and O; interstitial Ti and O; the antisites O on Ti and Ti on O. Net charges are in brackets, with any spin. With its electrons paired, each is taken at its usual charges, or, if it has none, at growing charges of both signs, up to one that is too great for it, and beyond 4 only as far as its ions' full charges lead. Unpaired electrons are tried where one of those states has a level for them. A listed state needn't be the defect's stable one anywhere in the gap, and at a high charge may include carriers that the host traps beside it. The supercell has 96 atoms, and its images lie 10.6 Å apart. There, at one mean-value k-point, away from Γ, VASP relaxed 37 defect structures with PBEsol, and then, with r²SCAN, each defect's best at each charge that it held. A relaxation stops, often at its first step in the second functional, once it is predicted to gain under 4 meV more in the first or 8 meV in the second, and that gain is counted. One that runs out of steps may have up to 50 meV left. The size correction (after Kumagai and Oba) uses a static permittivity of 31 to 88 by axis.", "A limit is the Fermi level at which the first of these native defects costs nothing, and says nothing of whether a dopant dissolves or is shallow.", "Aligned by the mean electrostatic potential, HSE06's valence-band top lies 0.61 eV below r²SCAN's, and its conduction-band bottom 0.56 eV above r²SCAN's, whose gap is 3.02 eV with the supercell's settings. HSE06 can make a gap this wide too narrow, and both limits too hopeful. In our tests the limits were up to 0.7 eV too hopeful in main-group oxides and nitrides, and the gaps fell shortest in salts, while those of titanates and a tantalate were about right. The chemical potentials are bounded by the crystal's competing phases, calculated in our DFT code with r²SCAN at 0 K, and by O₂ at 1000 K and 1 bar, with free energies from CODATA and the NIST-JANAF tables. Any lower form of its own formula is ignored.", "The remaining notes are on the crystal's structure and ground state.", "A real form can lie above another if it is made at high pressure or temperature. DFT can also misrank two forms, as r²SCAN puts rutile above anatase, and hcp Co above bcc.", "In a wide-gap oxide of Ti, V, Nb, Ta, Mo or W, the gap in r²SCAN is typically 0 to 15% below the measured edge of absorption, by our tests."], "caution": "Some of these results are doubtful; see the notes after them.", "structure": {"cell": {"a": 4.545, "b": 5.513, "c": 4.894}, "sites": [["Ti", "4c", 0, 0.1757, 0.25], ["O", "8d", 0.2289, 0.1182, 0.5808]], "relaxed_in": "r²SCAN", "starting_structure": "a measured one from the Crystallography Open Database"}, "values": {"host_band_gap_eV": 4.19, "p_type_limit_above_valence_band_eV": 1.59, "n_type_limit_below_conduction_band_eV": -0.16, "growth_for_these_limits": "the best for each doping", "are_only_lower_bounds": true}, "ground_state": {"method": "r²SCAN", "program": "our DFT code", "energy_above_hull_meV_per_atom": 8, "magnetic_order": "none"}, "notes_on_the_results": {"notes": ["p-type limit: 1.59 eV, counted from the valence-band top into the gap. With the Fermi level there, interstitial Ti (4+) costs nothing. This is in the growth that favours p-type doping most, with chemical potentials, counted from the elements at 0 K, of −7.76 eV for Ti and −1.10 eV for O, in equilibrium with O₂ gas at 1000 K and 1 bar.", "In that growth, with the Fermi level at the valence-band top, the formation energies, in the order in which the donors would pin it, are −6.37 eV for interstitial Ti (4+), −7.45 eV for Ti on O (6+), −2.43 eV for the O vacancy (2+), −3.34 eV for interstitial Ti (3+, spin 1/2), −4.78 eV for Ti on O (5+, spin 1/2), −1.80 eV for Ti on O (4+, spin 1), 1.17 eV for Ti on O (3+, spin 1/2), 4.30 eV for Ti on O (2+) and 7.77 eV for Ti on O (+, spin 1/2). Interstitial Ti (4+) has 6 O at 1.86 to 1.98 Å.", "n-type limit: −0.16 eV, counted from the conduction-band bottom into the gap, and so inside the band. Only with the Fermi level there would the Ti vacancy (4−) cost nothing. In a gap this wide, the error in that edge leaves it open whether n-type doping is hindered. This is in the growth that favours n-type doping most, with chemical potentials, counted from the elements at 0 K, of −2.21 eV for Ti and −3.87 eV for O, in equilibrium with solid Ti₆O₁₁ from the Materials Project.", "In that growth, with the Fermi level at the conduction-band bottom, the formation energies, in the order in which the acceptors would pin it, are 0.65 eV for the Ti vacancy (4−), 1.98 eV for interstitial O (3−, spin 1/2), 2.64 eV for interstitial O (2−), 6.64 eV for O on Ti (4−), 8.43 eV for O on Ti (3−, spin 1/2), 5.16 eV for interstitial O (−, spin 1/2), 10.88 eV for O on Ti (2−) and 13.20 eV for O on Ti (−, spin 1/2). Around the Ti vacancy (4−), its 6 nearest O (at first 1.87 to 2.10 Å away) move about 0.15 Å outwards.", "O on Ti (2+) and O on Ti (+) are left out, since each doesn't hold that charge here, and takes electrons from the valence band or from distant atoms. O on Ti (6−), O on Ti (5−), Ti on O (2−) and Ti on O (−) are left out, since each doesn't hold that charge here, and gives electrons to the conduction band or to distant atoms. Whether a defect holds a charge was tested only in PBEsol or r²SCAN, so a state that is left out might be held with the Fermi level between r²SCAN's band edge and HSE06's. The n-type limit lies beyond r²SCAN's own band edge, so such a state could pin the Fermi level sooner.", "A self-trapped electron in the perfect crystal, which isn't counted here, costs nothing with the Fermi level 0.24 eV below the conduction-band bottom, so by this method it pins the Fermi level there first.", "The remaining notes are on the crystal's structure and ground state.", "The crystal lies 8 meV per atom above another structure of this formula, a measured one (COD 7206075) in space group I4_1/amd."]}, "run_times": {"this_property": ["Our DFT code, r²SCAN single point (12 atoms, 72 k-points): 7 s on 4 vCPUs (AMD EPYC).", "Our DFT code, HSE06 single point with band energies (12 atoms, 54 k-points, bands at 4 k-points): 35 s on 16 vCPUs (AMD EPYC).", "Our DFT code, r²SCAN single point with band energies (12 atoms, 192 k-points, bands at 4 k-points): 8 s on 4 vCPUs (AMD EPYC).", "Our DFT code, r²SCAN DFPT Γ-point phonons, permittivity and Born charges with their ground state (12 atoms, 72 k-points, further k-points of its own for the field's response): 19 s on 16 vCPUs (AMD EPYC).", "pydefect, finite-size charge corrections, 57 runs: 1 to 3 s each on 4 vCPUs (AMD EPYC), summing to 2.1 min.", "Its runs, timed or not, include those on the perfect crystal, and any on an element, but not those behind its hull of competing phases."]}}